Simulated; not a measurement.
{"formula": "NaIrF6", "space_group": "C2/m", "property": "band gap", "method": {"name": "HSE06, without phonons or spin–orbit coupling", "program": "dft", "known_error": "In our one test on a magnet of a 4d or 5d metal HSE06's gap was about 2 eV wider than the measured one, and in 44 magnetic insulators of 3d metals it missed by 0.7 eV on average."}, "notes": ["Whether the gap is direct is judged in the zone of the magnetic cell, which is 4 times as large as the crystal's primitive cell and folds its bands.", "Spin–orbit coupling, which is left out, may change this gap.", "The remaining notes are on the crystal's structure and ground state.", "The magnetic orders were compared without spin–orbit coupling, which is strong on Ir, and can change which is lowest.", "r²SCAN can choose the wrong magnetic order, or give one to a crystal that really has none."], "caution": "The crystal's structure or ground state is in some doubt; see the notes after the results.", "structure": {"cell": {"a": 9.503, "b": 5.935, "c": 5.499, "beta": 124.37}, "sites": [["Na", "2a", 0, 0, 0], ["Ir", "2d", 0, 0.5, 0.5], ["F", "4i", 0.2733, 0, 0.4031], ["F", "8j", 0.0602, 0.2725, 0.7802]], "relaxed_in": "r²SCAN", "starting_structure": "a calculated one from the Alexandria database"}, "values": {"band_gap_eV": 1.99, "gap_type": "indirect, but nearly direct", "least_direct_gap_eV": 2.0, "band_gap_with_spin_orbit_eV": null}, "ground_state": {"method": "r²SCAN", "program": "dft", "energy_above_hull_meV_per_atom": 5, "band_gap_eV": 0.45, "band_gap_with_spin_orbit_eV": 0.42, "magnetic_order": "antiferromagnetic", "kind_of_order_is_decided_in_this_method": false}, "notes_on_the_results": {"notes": ["HSE06 with spin–orbit coupling isn't set up here for magnets. The change that the coupling makes in r²SCAN would leave a gap of 1.96 eV, but what it does to this partly filled shell there needn't hold in HSE06.", "The remaining notes are on the crystal's structure and ground state.", "The crystal's relaxation began in space group Fm-3m with 8 atoms in the primitive cell, and didn't keep that symmetry.", "The crystal lies 5 meV per atom above another structure of this formula, one built by analogy with a form of LiIrF₆, in space group R-3.", "The magnetic order is undecided, since the lowest states are too close to rank with confidence.", "The gap depends on the order: in r²SCAN and on the same k-points, another state, with a net moment of 2.0 μB per formula unit, has a gap that is 0.10 eV narrower.", "The ground state's band edges weren't searched for again with spin–orbit coupling, so its gap with that may be too wide.", "By the formula's charges, its Ir has four 5d electrons, and in an octahedron spin–orbit coupling usually leaves such an ion with no moment (J = 0). So the real crystal may well have no moments on Ir, and no order of them. In our tests K₂OsBr₆ and Ba₂YIrO₆ kept their moments even with the coupling, though both are really non-magnetic (Warzanowski et al., doi:10.1103/PhysRevB.108.125120, 2023; and Hammerath et al., arXiv:1707.06027, 2017)."]}, "run_times": {"this_property": ["HSE06 single point with band energies (32 atoms, 16 k-points, bands at 3 k-points, spin-polarised): 3.9 min on 16 vCPUs (Intel Xeon)."]}}